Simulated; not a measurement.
{"formula": "BaMnCoP2", "space_group": "I-4m2", "property": "magnetic ground state among collinear orders", "method": {"name": "r²SCAN", "program": "dft", "known_error": "On metals of V to Ni other than oxides and halides in our tests, it told rightly whether a magnet has a net moment or is an antiferromagnet in 82 of 96, made strong magnets' net moments 14% too large on average, and gave moments to 13 of 22 that have no magnetic order. Its competing phases and elements may have used any of our builds. Put on one zero, their energies agreed within 0.13 meV per atom in nine of ten, but about one magnetic run in fifty ended in another state."}, "notes": ["The moments are spins alone, and a site's is that within a sphere whose radius is about 0.4 of its atom's shortest bond.", "The polarisation is averaged over about 0.1 eV.", "Moments that are too large can reverse the polarisation's sign, as they do in iron.", "r²SCAN puts the magnetic metals Cr, Fe and Co too low in energy beside many of their compounds, so one that has been made can seem unstable, most of all where that element is among its competing phases.", "In our tests r²SCAN made most magnetic metals' net moments too large, a few by over half. A weak moment can be several times too large, and even a large one may not be real."], "caution": "Some of these results are doubtful; see the notes after them.", "structure": {"cell": {"a": 3.879, "c": 12.797}, "sites": [["Ba", "2a", 0, 0, 0], ["Mn", "2c", 0, 0.5, 0.25], ["Co", "2d", 0, 0.5, 0.75], ["P", "4e", 0, 0, 0.3483]], "relaxed_in": "r²SCAN", "starting_structure": "a calculated one from the Open Quantum Materials Database"}, "values": {"magnetic_order": "ferrimagnetic", "kind_of_order_is_decided_in_this_method": true, "net_moment_μB_per_formula_unit": 1.95, "magnetisation_T": 0.24, "site_moments_μB": {"Ba": 0.03, "Mn": 3.13, "Co": -1.41, "P": -0.08}, "spin_polarisation_at_fermi_level_percent": 65, "list_of_orders": [{"order": "the ground state's order (spins opposed in all of the Co–Mn pairs at 2.74 Å, none of the Mn–Mn pairs at 3.88 Å and all of the Co–Mn pairs at 6.40 Å)", "energy_meV_per_magnetic_atom": 0}, {"order": "spins opposed in all of the Co–Mn pairs at 2.74 Å, none of the Mn–Mn pairs at 3.88 Å and none of the Co–Mn pairs at 6.40 Å", "energy_meV_per_magnetic_atom": 23}, {"order": "spins opposed in half of the Co–Mn pairs at 2.74 Å, all of the Mn–Mn pairs at 3.88 Å and all of the Co–Mn pairs at 6.40 Å", "energy_meV_per_magnetic_atom": 57}]}, "ground_state": {"method": "r²SCAN", "program": "dft", "energy_above_hull_meV_per_atom": 68}, "notes_on_the_results": {"notes": ["By their coarse meshes of k-points, the list's energies can be several meV off.", "Spins are opposed in all of the Co–Mn pairs at 2.74 Å and in none of the Co–Co pairs at 3.88 Å.", "This is the lowest state found from ten collinear starts. The list's distances and energies, per Mn or Co atom, are from rougher runs with fewer k-points, on the structure relaxed from parallel spins. Some spins of a parallel start turned over by themselves, so there is no relaxed parallel state to compare with. The list leaves out further states, from +61 up.", "It isn't a half-metal: the minority spin has a gap of 0.26 eV, but the Fermi level lies 0.09 eV above it."]}}